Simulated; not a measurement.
{"formula": "NaAlO2", "space_group": "R-3m", "property": "relaxed structure and formation energy", "method": {"name": "r²SCAN", "program": "our DFT code", "known_error": "On oxides and halides in our tests, it missed measured formation enthalpies by 0.07 eV per atom and volumes by 1% on average. Its competing phases and elements may have used any of our builds. Put on one zero, their energies agreed within 0.13 meV per atom in nine of ten, but about one magnetic run in fifty ended in another state."}, "notes": ["A learned potential took the relaxation's first steps, and DFT finished it. No distortion of lower symmetry was looked for, except any that an order of spins or orbitals brings, so the crystal may be unstable against one.", "The hull is built from a list of measured and predicted phases of these elements, in the same method. Most of those were relaxed by a learned potential and then loosely by DFT, which in a few left the potential's cell as it was.", "The measured crystal that matches it was made under high pressure, and may be only metastable at normal pressure.", "The formation energy is relative to bcc Na, fcc Al and O₂ molecules.", "A real form can lie above another if it is made at high pressure or temperature. DFT can also misrank two forms, as r²SCAN puts rutile above anatase, and hcp Co above bcc.", "The gap in r²SCAN is typically 20 to 30% too narrow, by our tests."], "structure": {"cell": {"a": 2.865, "c": 15.842}, "sites": [["Na", "3a", 0, 0, 0], ["Al", "3b", 0, 0, 0.5], ["O", "6c", 0, 0, 0.2298]], "relaxed_in": "r²SCAN", "before_relaxation": {"source": "a measured one from the Crystallography Open Database", "space_group": "R-3m", "cell": {"a": 2.868, "c": 15.88}, "sites": [["Na", "3a", 0, 0, 0], ["Al", "3b", 0, 0, 0.5], ["O", "6c", 0, 0, 0.228]]}}, "values": {"formation_energy_eV_per_atom": -2.786, "energy_above_hull_meV_per_atom": 29, "cohesive_energy_eV_per_atom": 5.37, "band_gap_eV": 5.9, "gap_is_direct": false, "least_direct_gap_eV": 5.91, "density_g_per_cm3": 3.62, "volume_Å3_per_atom": 9.39, "magnetic_order": "none", "dimensions_of_bonding": 3, "is_polar": false, "nearest_neighbours_Å": {"Al–O": 1.93, "Na–O": 2.33}, "neighbours": {"Na": "6 O at 2.33 Å [NaO₆ octahedron, angles 76 to 104°]", "Al": "6 O at 1.93 Å [AlO₆ octahedron, angles 84 to 96°]", "O": "3 Al at 1.93 Å and 3 Na at 2.33 Å"}, "shortest_distances_of_other_pairs_Å": {"Na–Na": 2.87, "Al–Al": 2.87, "Na–Al": 3.12}, "lowest_mixture_of_other_formulas": [{"formula": "Na7Al3O8", "space_group": "P-1", "share_of_atoms": 0.608, "formation_energy_eV_per_atom": -2.373, "structure_is_from": "the Materials Project"}, {"formula": "NaAl11O17", "space_group": "P6_3/mmc", "share_of_atoms": 0.392, "formation_energy_eV_per_atom": -3.226, "structure_is_from": "the Materials Project"}], "energy_above_that_mixture_meV_per_atom": -78}, "measured": ["Measured at an unlisted temperature: a = 2.868 Å and c = 15.880 Å (Reid and Ringwood, Inorganic Chemistry 7, 443, 1968; COD 4344913). That crystal was made under high pressure. The relaxed volume is 0.5% smaller. In the measured cell, the relaxed fractional coordinates put every atom within 0.03 Å of its measured place.", "Measured: density 3.61 g/cm³ (α-NaFeO2 type, high-pressure form, synthesised at 110 kbar and 900 C).", "Measured on NaAlO2 (Pna21): formation enthalpy -2.9359 eV/atom (298 K).", "Measured on NaAlO2 (Pna21): formation enthalpy -1135.1 kJ/mol (298 K).", "Measured on NaAlO2 (Pna21): formation enthalpy -1133.1 kJ/mol (298 K)."], "repeats": [{"of": "relaxation and ground state", "report": ["VASP relaxed NaAlO₂ again in r²SCAN, from our DFT code's structure but with its own starting spins, with VASP's own PAW files and energies of the elements. Our DFT code's values are in brackets.", "It has space group R-3m, with a = 2.863 Å (2.865 Å), c = 15.815 Å (15.842 Å), and no atom shifted by more than 0.002 Å within the cell.", "Formation energy: −2.809 eV per atom (−2.786).", "Volume: 9.35 Å³ per atom (9.39).", "Gap: 5.97 eV (5.90)."], "run_times": {"this_calculation": ["The learned potential PET-OMat, finite-difference Hessian to precondition DFT's relaxation (4 atoms): 10 s on 4 vCPUs (AMD EPYC)."]}}], "notes_on_the_results": {"notes": ["Through its 6 O, Na shares edges with 6 Na and 6 Al, and corners with 6 Al. Through its 6 O, Al shares edges with 6 Na and 6 Al, and corners with 6 Na.", "The crystal lies 29 meV per atom above another structure of this formula, one from the Materials Project in space group Pna2_1. That structure has a formation energy of −2.814 eV per atom and 12.3 Å³ per atom, and is listed with 16 atoms in its primitive cell. On its own mesh of k-points, that structure's gap is 4.6 eV in r²SCAN. The Materials Project or the COD lists a sample in that space group.", "The relaxed crystal is itself among the listed phases, one from the Materials Project, and the Materials Project or the COD lists a sample in its space group.", "No moments survive from a start with parallel spins.", "The band gap is indirect, from a point near k = (0.09, 0.09, 0) to Γ. The least direct gap lies at Γ. Here k is in the reciprocal axes of the conventional cell."]}, "run_times": {"relaxation_and_ground_state": ["Our DFT code, r²SCAN single point, 2 runs (4 atoms): 4 s (256 k-points, spin-polarised) and 5 s (1,323 k-points) on 4 vCPUs (AMD EPYC).", "Our DFT code, r²SCAN relaxation (4 atoms, 256 k-points, 6 steps): 7 s on 4 vCPUs (AMD EPYC).", "Our DFT code, r²SCAN single point with band energies, 3 runs (4 atoms, 256 k-points): from 3 s (bands at 11 k-points) to 6 s (bands at 155 k-points) on 4 vCPUs (AMD EPYC), summing to 13 s.", "Together these used 1.9 vCPU-minutes."]}}